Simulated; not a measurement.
{"formula": "Sr2Cu2NpSe5", "space_group": "C2/m", "property": "relaxed structure and formation energy", "method": {"name": "r²SCAN+rVV10", "program": "dft", "known_error": "On compounds of Pa to Cm in our tests, with or without rVV10, it missed over 50 measured formation enthalpies by 0.07 to 0.08 eV per atom and 147 volumes by 2.2% on average."}, "notes": ["The values with spin–orbit coupling rest on a further run, with no atom moved and the spins started along c. All the others leave it out. With Pa to Cm we haven't tested the coupling's effect on the formation energy against measurement, and it can differ much between functionals and between programs.", "The hull is built from a list of measured and predicted phases of these elements, in the same method. Most of those were relaxed by a learned potential and then loosely by DFT, which in a few left the potential's cell as it was.", "In our tests the cohesive energies of 22 transition metals missed by 0.4 eV per atom on average, and a compound carries its elements' errors in proportion.", "In our tests the cohesive energies of Th to Cm missed by up to 1 eV per atom.", "A label such as Se1 counts that element's sites, in the structure's order.", "Our list of phases has no other structure of this formula, so none was compared.", "A partly filled 5f shell has several states in r²SCAN, and a calculation can end in one that is up to 0.1 eV per atom above the lowest, with another gap and another ranking of the magnetic orders.", "The moments on neptunium are the spins alone, without the orbital moment, which opposes the spin and is usually as large or larger. The real moments on neptunium, and their order, may be quite different, or they may vanish.", "Neptunium has no stable isotope, so this crystal is radioactive.", "r²SCAN+rVV10 can choose the wrong magnetic order, or give one to a crystal that really has none."], "structure": {"cell": {"a": 13.534, "b": 4.125, "c": 9.609, "beta": 116.27}, "sites": [["Sr", "4i", 0.171, 0, 0.7001], ["Cu", "4i", 0.4423, 0, 0.7061], ["Np", "2a", 0, 0, 0], ["Se", "2d", 0, 0.5, 0.5], ["Se", "4i", 0.1581, 0, 0.3117], ["Se", "4i", 0.3796, 0, 0.0669]], "relaxed_in": "r²SCAN+rVV10", "before_relaxation": {"source": "a guess, made by putting other elements into a structure that a learned potential had relaxed, and scaling its cell", "space_group": "C2/m", "cell": {"a": 14.333, "b": 4.294, "c": 9.844, "beta": 115.88}, "sites": [["Sr", "4i", 0.1757, 0, 0.7006], ["Cu", "4i", 0.4478, 0, 0.7094], ["Np", "2a", 0, 0, 0], ["Se", "2d", 0, 0.5, 0.5], ["Se", "4i", 0.1464, 0, 0.3078], ["Se", "4i", 0.3857, 0, 0.0602]]}}, "values": {"formation_energy_eV_per_atom": -1.523, "energy_above_hull_meV_per_atom": 0, "cohesive_energy_eV_per_atom": 4.58, "band_gap_eV": 0.58, "gap_is_direct": false, "least_direct_gap_eV": 0.69, "density_g_per_cm3": 6.45, "volume_Å3_per_atom": 24.05, "magnetic_order": "antiferromagnetic", "kind_of_order_is_decided_in_this_method": true, "net_moment_μB_per_formula_unit": 0.0, "formation_energy_with_spin_orbit_eV_per_atom": -1.515, "band_gap_with_spin_orbit_eV": 0.59, "dimensions_of_bonding": 3, "is_polar": false, "nearest_neighbours_Å": {"Cu–Se": 2.43, "Np–Se": 2.81, "Sr–Se": 3.06}, "neighbours": {"Sr": "8 Se at 3.06 to 3.66 Å and 3 Cu (1 at 3.65 and 2 at 3.74 Å)", "Cu": "4 Se at 2.43 Å and 2 Np at 3.30 Å [CuSe₄ tetrahedron, angles 101 to 116°]", "Np": "6 Se (2 at 2.81 and 4 at 2.87 Å) and 4 Cu at 3.30 Å [NpSe₆ octahedron]", "Se1": "2 Cu at 2.43 Å (180° apart) and 4 Sr at 3.06 Å", "Se2": "2 Cu at 2.43 Å (116° apart), 1 Np at 2.81 Å and 3 Sr (2 at 3.14 and 1 at 3.66 Å)", "Se3": "1 Cu at 2.43 Å, 2 Np at 2.87 Å and 3 Sr (2 at 3.33 and 1 at 3.40 Å)"}, "lowest_mixture_of_other_formulas": [{"formula": "SrSe", "space_group": "Fm-3m", "share_of_atoms": 0.4, "formation_energy_eV_per_atom": -2.388, "structure_is_from": "the Materials Project"}, {"formula": "Cu3Se2", "space_group": "P-42_1m", "share_of_atoms": 0.333, "formation_energy_eV_per_atom": -0.182, "structure_is_from": "the Materials Project"}, {"formula": "Np3Se5", "space_group": "Pnma", "share_of_atoms": 0.267, "formation_energy_eV_per_atom": -1.8, "structure_is_from": "the Materials Project"}], "energy_above_that_mixture_meV_per_atom": -27}, "notes_on_the_results": {"notes": ["DFT reaches this structure both by itself and after a learned potential has taken the relaxation's first steps. No distortion of lower symmetry was looked for, except any that an order of spins or orbitals brings, so the crystal may be unstable against one.", "Through its 8 Se, Sr shares faces with 2 Sr, edges with 5 Sr, 5 Cu and 3 Np, and corners with 2 Sr, 3 Cu and 3 Np. Through its 4 Se, Cu shares edges with 5 Sr and 2 Np, and corners with 3 Sr and 3 Cu (Cu–Se–Cu 116 to 180°). Through its 6 Se, Np shares edges with 6 Sr, 4 Cu and 2 Np, and corners with 6 Sr.", "The formation energy is relative to fcc Sr (ferromagnetic in r²SCAN+rVV10, unlike the real metal; the moments lower that metal by about 8 meV per Sr atom), fcc Cu, α-Np and trigonal Se.", "Its gap is called direct or indirect in the zone of the magnetic cell, which is twice as large as the crystal's primitive cell and folds its bands. r²SCAN puts the filled 5f levels of neptunium too high and the empty ones too low, so the real gap may be much wider than r²SCAN's."]}, "run_times": {"relaxation_and_ground_state": ["The learned potential PET-OMat, first guess at the structure, which DFT may not use (10 atoms): 8 s on 4 vCPUs (Intel Xeon).", "r²SCAN+rVV10 single point, 2 runs (10 atoms, spin-polarised): 2.8 min (36 k-points) and 4.3 min (48 k-points) on 4 vCPUs (Intel Xeon).", "r²SCAN+rVV10 single point, 13 runs (spin-polarised): from 27 s (10 atoms, 120 k-points, light settings) to 7.9 min (20 atoms, 96 k-points) on 16 vCPUs, summing to 29 min.", "r²SCAN+rVV10 relaxation, 2 runs (10 atoms, spin-polarised, 6 steps): 78 s (36 k-points) and 4.7 min (108 k-points) on 16 vCPUs.", "r²SCAN+rVV10 single point with band energies, 4 runs (20 atoms, spin-polarised): from 60 s (36 k-points, bands at 12 k-points) to 8.4 min (96 k-points, bands at 154 k-points) on 16 vCPUs, summing to 12 min.", "r²SCAN+rVV10+SOC single point with band energies (20 atoms, 36 k-points, bands at 12 k-points): 29 min on 16 vCPUs (Intel Xeon).", "Together these used 21 vCPU-hours."]}}